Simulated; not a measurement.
{"title": "First ligand exchange, on amorphous InGaZnO₄ with 6.9 OH per nm²: TiCl₄ binds at O–H and loses Cl as HCl", "sort": "first ligand exchange", "process": "Steps of this sort occur in a precursor's half-cycle of atomic layer deposition. These molecules and this surface are one of many combinations that were calculated for comparison, and need not be a working process.", "equation": "O–H* + TiCl₄ → O–TiCl₃* + HCl", "notation": "A star marks what is bound to the surface.", "surface": "amorphous InGaZnO₄ with 6.9 OH per nm²", "molecules": ["TiCl₄, titanium tetrachloride", "HCl, hydrogen chloride"], "series": [{"series": "on several surfaces: TiCl₄ binds at X–H and loses Cl as HCl", "what_changes": "the surface", "here": "amorphous InGaZnO₄ with 6.9 OH per nm²"}, {"series": "on amorphous InGaZnO₄ with 6.9 OH per nm²: MCl₄ binds at O–H and loses Cl as HCl", "what_changes": "the central atom M", "here": "Ti"}, {"series": "on amorphous InGaZnO₄ with 6.9 OH per nm²: TiL₄ binds at O–H and loses L as HL", "what_changes": "the ligand L", "here": "Cl"}], "method": {"slab": "The slab was cut from a glass that the learned potential PET-MAD-S 1.6 quenched from the melt, and that r²SCAN+rVV10 relaxed to zero stress. Its lower part is held, and carries three split water molecules. That potential placed the water, and annealed the slab, and r²SCAN+rVV10 then chose among several forms. This is one patch of 1.2 nm² of one glass, whose sites differ from each other and from other patches'. For this record DFT relaxed all but the 49 held atoms of the slab's 105 (Ga₁₂In₁₂Zn₁₂H₁₄O₅₅), in a periodic cell of 10.83 by 10.76 Å at 88° (1.16 nm²) that is 27.5 Å high.", "dft": "Plane-wave PAW DFT in our DFT code, with a cutoff of 540 eV (around which the plane waves fade out), the Γ point alone, Gaussian smearing of 0.01 eV and a dipole correction. Each gas is one molecule in a box, at the same cutoff. Structures were converged on r²SCAN+rVV10's own forces, to 0.03 eV/Å unless a doubt says otherwise, by our optimiser, in which a learned potential only chooses the next point. Each energy is then a single point with a search for lower electronic states, magnetic ones included. The values in HSE06-D3(BJ), rev-vdW-DF2, RPBE and ωB97M-V are such single points on r²SCAN+rVV10's structures, and not those methods' own minima or saddles. RPBE has no dispersion term, so can put a state that dispersion binds, as it does a large adsorbed molecule, far too high.", "search": "Paths were searched with the potential PET-MAD (PET-MAD-S 1.6, learned from r²SCAN without spin), with D3(BJ) added. From 32 choices of reacting atoms it relaxed 198 poses with the bonds half made, tried to climb from 32 of them to saddles, and drove the bonds from 20 other starts, and found 9 paths, repeats included. The choices were of these sorts: at an OH bonded to one Ga, with that group's own hydrogen; at an OH bonded to two Zn, with that group's own hydrogen; at an OH bonded to one Ga and one In, with that group's own hydrogen; at an OH bonded to one Ga, with the proton of a neighbour, an OH bonded to one Ga; at an OH bonded to two Zn, with the proton of a neighbour, an OH bonded to one In and one Zn; at an OH bonded to one Ga, with the proton of a neighbour, an OH bonded to two Zn; at an OH bonded to one Ga and one In, with the proton of a neighbour, an OH bonded to one Ga and one In; at an OH bonded to one Ga and one In, with that group's own hydrogen, from a start that also touches an OH bonded to two Zn; and 3 more. A second learned potential made 168 further searches for saddles and relaxed 200 poses of the adsorbed gas. 5 of the lowest paths were then tried in DFT. The record gives one that runs downhill from the gas if there is one, and otherwise the lowest, preferring those without side reactions. Each saddle has a negative curvature in DFT, and was followed down on both sides. A lower path, or another reaction altogether, may exist. Any barrier between the gas and the path's start wasn't searched for in DFT.", "zero_point_terms": "They are harmonic, from the vibrations of 16 atoms at and around the reacting bonds, with all the others held. Each is for r²SCAN+rVV10's own states, and needn't suit a method whose value is between others.", "warnings": "The optimiser's points go through the program's interface for dynamics, which can warn of a trajectory's energy whenever the search jumps to an unrelated structure. A real change of electronic state at a given structure shows against its single point, and is then listed as a doubt."}, "known_errors": ["This sort of step missed our check against measurements. Against 4 measured apparent activation energies, of silanes with silica's OH and of water with Al–CH₃, with zero-point terms added, r²SCAN+rVV10 was off by 0.27 eV on average (31% of their mean size), and too low in 2. On the same structures the error was 0.26 eV (30%) in HSE06-D3(BJ), 0.28 eV (33%) in rev-vdW-DF2, 0.48 eV (56%) in RPBE. Of 5 differences over 0.3 eV between those cases, r²SCAN+rVV10 had the right sign in 3, and was off by 0.45 eV (55%) on average. One reference was measured in supercritical CO₂, and one is our slope through two measured rates. No barrier of a metal precursor, or on a nitride, was checked. As a rough test of energies, one molecule's ligand exchanges in r²SCAN+rVV10 released this share of a whole cycle's measured heat, which includes the film's condensation: 72% for Al₂O₃.", "In 97 random steps of this kind, searched with one potential, a second search with twice the tries found a path more than 0.1 eV lower, or one with no barrier, in 16, where barriers averaged 0.9 eV. Three slower ones hadn't ended, and neither search can find a mechanism that wasn't among its routes.", "On our structures, mostly of non-metals, VASP's single points repeated 133 of r²SCAN+rVV10's barriers to 0.008 eV on average (1% of their mean size), and 159 reaction energies to 0.012 eV (1%). A finer k-mesh moved such values by under 0.01 eV on average (under 1%), and by 0.17 eV at most.", "Energies are electronic ones, extrapolated to no smearing, with no zero-point, thermal or entropy terms and no spin–orbit coupling. They hold for this slab and coverage, and the slab's size wasn't varied for this case."], "doubts": ["Some of these results are doubtful; see the notes after them."], "reacting_bonds": {"site_and_mechanism": "at an OH bonded to two Zn, with that group's own hydrogen, from a start that also touches an OH bonded to one Ga and one In (as the search began, since a pair that it drew together doesn't meet on the path)", "bonds_to_form": ["H99–Cl108", "Ti106–O61"], "bonds_to_break": ["O61–H99"], "pairs_that_the_search_drew_together": ["Ti106–O103"], "bonds_free_to_break_or_stay": ["Ti106–Cl108"]}, "outcome": "One saddle was found on the path.", "values": [{"quantity": "barrier, with further reactions", "definition": "The energy of the saddle less that of the path's start. It isn't that of the equation as written, since other bonds have changed too (in the path's start, Zn60–Cl107, Zn73–Cl110 and O97–Ti106 formed, and Ti106–Cl107 and Ti106–Cl110 parted).", "eV": {"r²SCAN+rVV10": 1.13, "HSE06-D3(BJ)": 1.17, "rev-vdW-DF2": 1.06, "RPBE": 1.12, "ωB97M-V": 1.33}, "agreement": "The slab's 4 methods with dispersion span 0.27 eV, or 24% of r²SCAN+rVV10's value.", "zero_point_term_to_add_eV": {"r²SCAN+rVV10": -0.16}}, {"quantity": "saddle's energy from the gas", "definition": "The energy of the saddle less that of the reactants apart. It's negative where the saddle lies below the gas's level.", "eV": {"r²SCAN+rVV10": -1.26, "HSE06-D3(BJ)": -1.24, "rev-vdW-DF2": -0.72, "RPBE": 1.29, "ωB97M-V": -1.19}, "agreement": "The slab's 4 methods with dispersion agree on the sign, and span 0.54 eV, or 43% of r²SCAN+rVV10's value. RPBE, without dispersion, has the opposite sign to r²SCAN+rVV10.", "zero_point_term_to_add_eV": {"r²SCAN+rVV10": -0.1}}, {"quantity": "reverse barrier, with further reactions", "definition": "The energy of the saddle less that of the path's end. It isn't that of the equation as written, since other bonds have changed too (in the path's end, Zn73–Cl110 and O97–Ti106 formed, and Ti106–Cl110 parted).", "eV": {"r²SCAN+rVV10": 0.29, "HSE06-D3(BJ)": 0.34, "rev-vdW-DF2": 0.35, "RPBE": 0.56, "ωB97M-V": 0.36}, "agreement": "The slab's 4 methods with dispersion span 0.07 eV, or 24% of r²SCAN+rVV10's value.", "zero_point_term_to_add_eV": {"r²SCAN+rVV10": -0.04}}, {"quantity": "largest rise, with further reactions", "definition": "Each method's own largest rise from one state to a later one, between the reactants and the products, among the states that it calculated. In r²SCAN+rVV10 it's from the path's start to the saddle. It isn't that of the equation as written, since other bonds have changed too (in the path's start, Zn60–Cl107, Zn73–Cl110 and O97–Ti106 formed, and Ti106–Cl107 and Ti106–Cl110 parted).", "eV": {"r²SCAN+rVV10": 1.13, "HSE06-D3(BJ)": 1.17, "rev-vdW-DF2": 1.06, "RPBE": 1.29, "ωB97M-V": 1.33}, "agreement": "The slab's 4 methods with dispersion span 0.27 eV, or 24% of r²SCAN+rVV10's value.", "zero_point_term_to_add_eV": {"r²SCAN+rVV10": -0.16}}, {"quantity": "reaction energy, with further reactions", "definition": "The energy of the products apart less that of the reactants apart. It's negative where the step releases energy. The surface after was relaxed from this path's end, and may not be in its lowest form. It isn't that of the equation as written, since other bonds have changed too (in the surface after the step, Zn73–Cl110 and O97–Ti106 formed, and Ti106–Cl110 parted).", "eV": {"r²SCAN+rVV10": -1.41, "HSE06-D3(BJ)": -1.53, "rev-vdW-DF2": -1.0, "RPBE": 0.23, "ωB97M-V": -1.47}, "agreement": "The slab's 4 methods with dispersion agree on the sign, and span 0.53 eV, or 38% of r²SCAN+rVV10's value. RPBE, without dispersion, has the opposite sign to r²SCAN+rVV10.", "zero_point_term_to_add_eV": {"r²SCAN+rVV10": -0.12}}, {"quantity": "reaction energy to the lowest product found", "definition": "The same equation's energy, to the lowest product of a separate search over sites and conformers, which a learned potential proposed and DFT relaxed. No path to that product was calculated. This case's series take this value. Its route or site, before it relaxed: at an OH bonded to one Ga, with the proton of a neighbour, an OH bonded to one Ga. In it O66 is bonded to H102, Ga81 and Ti106; O97 is bonded to Ti106 and Ga83; Ti106 is bonded to O97, O66, Cl107, Cl109 and Cl110.", "eV": {"r²SCAN+rVV10": -1.23, "HSE06-D3(BJ)": -1.31, "rev-vdW-DF2": -0.9, "RPBE": 0.14, "ωB97M-V": -1.32}, "agreement": "The slab's 4 methods with dispersion agree on the sign, and span 0.42 eV, or 34% of r²SCAN+rVV10's value. RPBE, without dispersion, has the opposite sign to r²SCAN+rVV10."}, {"quantity": "reaction energy before anything leaves, with further reactions", "definition": "The energy of the path's end less that of the reactants apart. It isn't that of the equation as written, since other bonds have changed too (in the path's end, Zn73–Cl110 and O97–Ti106 formed, and Ti106–Cl110 parted).", "eV": {"r²SCAN+rVV10": -1.55, "HSE06-D3(BJ)": -1.58, "rev-vdW-DF2": -1.07, "RPBE": 0.73, "ωB97M-V": -1.55}, "agreement": "The slab's 4 methods with dispersion agree on the sign, and span 0.51 eV, or 33% of r²SCAN+rVV10's value. RPBE, without dispersion, has the opposite sign to r²SCAN+rVV10.", "zero_point_term_to_add_eV": {"r²SCAN+rVV10": -0.06}}, {"quantity": "desorption energy of what leaves, with further reactions", "definition": "The energy of the products apart less that of the path's end. It includes the surface's relaxation afterwards, and no barrier to it was searched for. It isn't that of the equation as written, since other bonds have changed too (in the surface after the step, Zn73–Cl110 and O97–Ti106 formed, and Ti106–Cl110 parted; in the path's end, Zn73–Cl110 and O97–Ti106 formed, and Ti106–Cl110 parted).", "eV": {"r²SCAN+rVV10": 0.14, "HSE06-D3(BJ)": 0.05, "rev-vdW-DF2": 0.07, "RPBE": -0.5, "ωB97M-V": 0.08}, "agreement": "The slab's 4 methods with dispersion agree on the sign, and span 0.09 eV, or 64% of r²SCAN+rVV10's value. RPBE, without dispersion, has the opposite sign to r²SCAN+rVV10.", "zero_point_term_to_add_eV": {"r²SCAN+rVV10": -0.07}}], "notes": ["No rate is given, since the barrier or the vibrations that were calculated don't support one."], "states": {"about": "All of these are r²SCAN+rVV10's, unless a key names another method. An atom's number is its place in the cell, and a bonded neighbour is any atom within about 1.3 times the sum of the covalent radii, which at a saddle can be a mere contact. Energies count from the surface before the step, with any arriving gas far away. An imaginary wavenumber is from DFT's curvature along a direction that the optimiser's model gave, so its size is a lower limit. Stiff vibrations are the harmonic ones above 1300 cm⁻¹, of the atoms around the reacting bonds alone. A slab's gap and edges are those of the whole thin slab at its k-points, surface states and underside included, so they aren't the material's own. Where a molecule has no bound empty level, its LUMO is a state of its box. The dipole is the whole cell's, and is positive where its positive end is on top.", "in_order": [{"state": "the surface before the step", "is": "a minimum", "lengths_Å": {"O61–H99": 0.96}, "stiff_vibrations_per_cm": [3409, 3795, 3846], "bonded_neighbours_Å": {"O61": "H99 0.96, Zn60 1.98, Zn75 1.98", "H99": "O61 0.96", "O103": "H104 0.98, Ga84 1.91, In31 2.17"}, "bader_charges_e": {"O61": -1.25, "H99": 0.59, "O103": -1.29}, "gap_eV": {"r²SCAN+rVV10": 1.91, "HSE06-D3(BJ)": 3.06}, "band_edges_from_the_vacuum_eV": {"r²SCAN+rVV10": {"highest_filled": -5.87, "lowest_empty": -3.96}, "HSE06-D3(BJ)": {"highest_filled": -6.7, "lowest_empty": -3.64}}, "dipole_e_Å": -0.32}, {"state": "the arriving gas", "is": "a molecule of TiCl₄", "lengths_Å": {"Ti106–Cl108": 2.17}, "bonded_neighbours_Å": {"Ti106": "Cl110 2.17, Cl107 2.17, Cl108 2.17, Cl109 2.17", "Cl108": "Ti106 2.17"}, "bader_charges_e": {"Ti106": 2.03, "Cl108": -0.51}, "homo_lumo_gap_eV": {"r²SCAN+rVV10": 4.07, "HSE06-D3(BJ)": 5.11}}, {"state": "the path's start", "is": "a minimum", "energy_eV": -2.39, "lengths_Å": {"H99–Cl108": 3.14, "Ti106–O61": 2.03, "O61–H99": 0.98, "Ti106–O103": 4.75, "Ti106–Cl108": 2.26}, "stiff_vibrations_per_cm": [3442, 3596, 3642], "bonded_neighbours_Å": {"O61": "H99 0.98, Ti106 2.03, Zn75 2.08, Zn60 2.13", "H99": "O61 0.98", "O103": "H104 0.97, Ga84 1.93, In31 2.21", "Ti106": "O97 1.72, O61 2.03, Cl108 2.26, Cl109 2.31, Cl107 2.63, Cl110 2.67", "Cl108": "Ti106 2.26"}, "bader_charges_e": {"O61": -1.24, "H99": 0.59, "O103": -1.25, "Ti106": 2.19, "Cl108": -0.59, "sum over the atoms from the gas": -0.42}, "gap_eV": {"r²SCAN+rVV10": 2.06, "HSE06-D3(BJ)": 3.19}, "dipole_e_Å": -0.62, "other_bonds_since_the_reactants": "Ga58–O67, Zn60–Cl107, O66–H98, Zn73–Cl110 and O97–Ti106 formed, and O67–Zn73, O97–H98, Ti106–Cl107 and Ti106–Cl110 parted"}, {"state": "the saddle", "is": "a saddle", "energy_eV": -1.26, "lengths_Å": {"H99–Cl108": 1.38, "Ti106–O61": 1.84, "O61–H99": 1.53, "Ti106–O103": 4.28, "Ti106–Cl108": 2.76}, "angles_deg": {"O61–H99–Cl108": 147, "Ti106–Cl108–H99": 55, "H99–O61–Ti106": 84, "Cl108–Ti106–O61": 72}, "imaginary_wavenumber_per_cm": 268, "stiff_vibrations_per_cm": [1484, 1757, 2485, 3683], "bonded_neighbours_Å": {"O61": "Ti106 1.84, Zn60 2.04, Zn75 2.06", "H99": "Cl108 1.38", "O103": "H104 0.97, Ga84 1.94, In31 2.18", "Ti106": "O97 1.80, O61 1.84, Cl109 2.27, Cl107 2.34, Cl110 2.66, Cl108 2.76", "Cl108": "H99 1.38, Ti106 2.76"}, "bader_charges_e": {"O61": -1.19, "H99": 0.43, "O103": -1.25, "Ti106": 2.19, "Cl108": -0.47}, "gap_eV": {"r²SCAN+rVV10": 2.1, "HSE06-D3(BJ)": 3.23}, "dipole_e_Å": -0.59, "other_bonds_since_the_reactants": "Ga58–O67, O66–H98, Zn73–Cl110 and O97–Ti106 formed, and O67–Zn73, O97–H98 and Ti106–Cl110 parted"}, {"state": "the path's end", "is": "a minimum", "energy_eV": -1.55, "lengths_Å": {"H99–Cl108": 1.33, "Ti106–O61": 1.78, "O61–H99": 3.7, "Ti106–O103": 4.21, "Ti106–Cl108": 3.08}, "stiff_vibrations_per_cm": [1489, 2317, 2461, 3717], "bonded_neighbours_Å": {"O61": "Ti106 1.78, Zn60 2.00, Zn75 2.00", "H99": "Cl108 1.33", "O103": "H104 0.97, Ga84 1.93, In31 2.17", "Ti106": "O61 1.78, O97 1.81, Cl109 2.29, Cl107 2.35, Cl110 2.69", "Cl108": "H99 1.33"}, "bader_charges_e": {"O61": -1.17, "H99": 0.39, "O103": -1.25, "Ti106": 2.19, "Cl108": -0.43}, "gap_eV": {"r²SCAN+rVV10": 2.06, "HSE06-D3(BJ)": 3.21}, "dipole_e_Å": -0.71, "other_bonds_since_the_reactants": "Ga58–O67, O66–H98, Zn73–Cl110 and O97–Ti106 formed, and O67–Zn73, O97–H98 and Ti106–Cl110 parted"}, {"state": "the surface after the step", "is": "a minimum", "lengths_Å": {"Ti106–O61": 1.73, "Ti106–O103": 4.15}, "stiff_vibrations_per_cm": [1505, 2276, 3725], "bonded_neighbours_Å": {"O61": "Ti106 1.73, Zn60 1.99, Zn75 2.04", "O103": "H104 0.97, Ga84 1.94, In31 2.18", "Ti106": "O61 1.73, O97 1.83, Cl109 2.27, Cl107 2.39, Cl110 2.62"}, "bader_charges_e": {"O61": -1.13, "O103": -1.25, "Ti106": 2.17}, "gap_eV": {"r²SCAN+rVV10": 2.06, "HSE06-D3(BJ)": 3.19}, "band_edges_from_the_vacuum_eV": {"r²SCAN+rVV10": {"highest_filled": -6.29, "lowest_empty": -4.24}, "HSE06-D3(BJ)": {"highest_filled": -7.06, "lowest_empty": -3.87}}, "dipole_e_Å": -0.49, "other_bonds_since_the_reactants": "Ga58–O67, O66–H98, Zn73–Cl110 and O97–Ti106 formed, and O67–Zn73, O97–H98 and Ti106–Cl110 parted"}, {"state": "the leaving gas", "is": "a molecule of HCl", "lengths_Å": {"H99–Cl108": 1.28}, "stiff_vibrations_per_cm": [2970], "bonded_neighbours_Å": {"H99": "Cl108 1.28", "Cl108": "H99 1.28"}, "bader_charges_e": {"H99": 0.29, "Cl108": -0.29}, "homo_lumo_gap_eV": {"r²SCAN+rVV10": 7.77, "HSE06-D3(BJ)": 8.29}}]}, "structures": {"about": "Positions in Å of the reacting groups and the atoms that hold them, with the vacuum along +z. The slab is periodic in its plane, so two bonded atoms may be printed a cell apart. The minima and saddles are r²SCAN+rVV10's.", "the path's start": "In31 2.31 5.44 13.27; Zn60 4.16 8.65 14.09; O61 3.73 9.79 15.83; Zn73 0.03 8.49 16.58; Zn75 1.87 10.35 15.10; Ga84 0.18 5.35 15.71; O97 6.13 9.25 16.94; H99 4.21 10.60 15.57; O103 1.37 6.62 14.89; H104 2.07 6.90 15.51; Ti106 4.53 9.01 17.53; Cl107 4.39 6.83 16.07; Cl108 4.16 10.90 18.70; Cl109 5.04 7.59 19.27; Cl110 1.95 8.38 17.82", "the saddle": "In31 2.32 5.46 13.26; Zn60 4.16 8.79 14.03; O61 3.59 9.44 15.88; Zn73 0.05 8.52 16.59; Zn75 1.89 10.33 15.11; Ga84 0.21 5.34 15.72; O97 6.10 8.77 16.94; H99 4.05 10.73 16.57; O103 1.46 6.59 14.91; H104 2.17 6.85 15.52; Ti106 4.36 8.60 17.33; Cl107 4.26 6.39 16.58; Cl108 4.49 11.33 17.73; Cl109 4.63 8.31 19.56; Cl110 1.79 8.51 18.05", "the path's end": "In31 2.32 5.46 13.26; Zn60 4.15 8.76 14.04; O61 3.44 9.22 15.85; Zn73 0.04 8.56 16.64; Zn75 1.92 10.32 15.14; Ga84 0.22 5.37 15.73; O97 6.04 8.81 16.90; H99 4.34 12.54 17.23; O103 1.46 6.60 14.89; H104 2.13 6.98 15.47; Ti106 4.28 8.59 17.29; Cl107 4.25 6.30 16.79; Cl108 4.57 11.56 18.08; Cl109 4.59 8.60 19.55; Cl110 1.73 8.53 18.13"}, "notes_on_the_results": {"doubts": ["By the path's start, Zn60–Cl107, Zn73–Cl110 and O97–Ti106 formed, and O97–H98, Ti106–Cl107 and Ti106–Cl110 parted too. The equation doesn't show that, and the energies include it.", "By the saddle, Ga58–O67 formed too. The equation doesn't show that, and the energies include it.", "One of the potential's lowest adsorbed complexes reacted as DFT relaxed it, by this step or another, so there may be a way with no barrier, or a deeper well before the saddle."]}, "run_times": ["search for the step's paths with the learned potential PET-MAD and D3(BJ) (110 atoms): 3,939 s on 16 vCPUs (Intel Xeon).", "first guesses at the step's saddles with the learned potential PET-MAD and D3(BJ) (110 atoms): 323 s on 16 vCPUs (Intel Xeon).", "searches for saddles and their ends with a learned potential, and not DFT, 3 runs (110 atoms): 31 to 403 s each on one shared H100.", "turning groups about their bonds, with no energies: 2 s on 4 vCPUs (Intel Xeon).", "relaxations with a learned potential, and not DFT, 2 runs (108 to 110 atoms): 34 to 36 s each on one shared H100.", "checks of the proposed structures with the learned potential PET-MAD and D3(BJ), 2 runs (110 atoms): 26 to 418 s each on 8 vCPUs (AMD EPYC, Intel Xeon).", "r²SCAN+rVV10 relaxation in our DFT code, with the learned potential PET-MAD choosing the steps, 9 runs (105 to 110 atoms): 44 to 117 s each on 16 vCPUs (AMD EPYC, Intel Xeon).", "r²SCAN+rVV10 single point in our DFT code, with a search for lower electronic states, 12 runs (105 to 110 atoms): 67 to 285 s each on 16 vCPUs (AMD EPYC, AMD EPYC 9755, Intel Xeon, Intel Xeon 6975P-C).", "r²SCAN+rVV10 relaxation of a molecule in our DFT code, with the learned potential PET-MAD choosing the steps, 2 runs (2 to 5 atoms): 19 to 27 s each on 8 vCPUs (AMD EPYC, AMD EPYC 9755).", "r²SCAN+rVV10 single point of a molecule in our DFT code, with a search for lower electronic states, 2 runs (2 to 5 atoms): 26 to 27 s each on 8 vCPUs (AMD EPYC, AMD EPYC 9755).", "r²SCAN+rVV10 search for saddles and their ends in our DFT code, with the learned potential PET-MAD choosing the steps (110 atoms): 1,457 s on 16 vCPUs (Intel Xeon).", "search for the lowest product with the learned potential PET-MAD and D3(BJ) (110 atoms): 316 s on 16 vCPUs (Intel Xeon).", "relaxations with the learned potential PET-MAD and D3(BJ) (108 atoms): 160 s on 16 vCPUs (AMD EPYC).", "rev-vdW-DF2 single point in our DFT code, with a search for lower electronic states, 2 runs (105 to 108 atoms): 50 to 117 s each on 16 vCPUs (AMD EPYC, Intel Xeon).", "RPBE single point in our DFT code, with a search for lower electronic states, 2 runs (105 to 108 atoms): 43 to 79 s each on 16 vCPUs (AMD EPYC, Intel Xeon).", "HSE06-D3(BJ) single point in our DFT code, with a search for lower electronic states (108 atoms): 461 s on 16 vCPUs (AMD EPYC 9755).", "ωB97M-V single point in our DFT code, with a search for lower electronic states (108 atoms): 677 s on 16 vCPUs (AMD EPYC).", "rev-vdW-DF2 single point of a molecule in our DFT code, with a search for lower electronic states, 2 runs (2 to 5 atoms): 17 to 22 s each on 8 vCPUs (AMD EPYC, AMD EPYC 9755).", "RPBE single point of a molecule in our DFT code, with a search for lower electronic states, 2 runs (2 to 5 atoms): 7 to 9 s each on 8 vCPUs (AMD EPYC, AMD EPYC 9755).", "HSE06-D3(BJ) single point of a molecule in our DFT code, with a search for lower electronic states, 2 runs (2 to 5 atoms): 22 to 30 s each on 8 vCPUs (AMD EPYC, Intel Xeon).", "ωB97M-V single point of a molecule in our DFT code, with a search for lower electronic states, 2 runs (2 to 5 atoms): 58 to 73 s each on 8 vCPUs (AMD EPYC, AMD EPYC 9755).", "HSE06-D3(BJ) single point in our DFT code, with a search for lower electronic states (105 atoms): 19 s on one H200.", "ωB97M-V single point in our DFT code, with a search for lower electronic states (105 atoms): 21 s on one H200.", "rev-vdW-DF2 single points on 4 structures in our DFT code, with a search for lower electronic states (110 atoms): 179 s on 16 vCPUs (AMD EPYC).", "RPBE single points on 4 structures in our DFT code, with a search for lower electronic states (110 atoms): 269 s on 16 vCPUs (AMD EPYC 9755).", "HSE06-D3(BJ) single points on 4 structures in our DFT code, with a search for lower electronic states (110 atoms): 1,653 s on 16 vCPUs (AMD EPYC 9755).", "ωB97M-V single points on 4 structures in our DFT code, with a search for lower electronic states (110 atoms): 5,160 s on 16 vCPUs (AMD EPYC 9755).", "r²SCAN+rVV10 force constants by finite differences in our DFT code, 5 runs (105 to 110 atoms): 445 to 871 s each on 16 vCPUs (AMD EPYC).", "r²SCAN+rVV10 force constants by finite differences in our DFT code, 2 runs (2 to 5 atoms): 49 to 121 s each on 8 vCPUs (AMD EPYC, Intel Xeon)."]}